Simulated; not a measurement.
{"formula": "Sr8Ca2Ag", "space_group": "Immm", "property": "relaxed structure and formation energy", "method": {"name": "r²SCAN", "program": "dft", "known_error": "On alloys and other crystals with few anions or none in our tests, it missed measured formation enthalpies by 0.05 eV per atom and volumes by 1.5% on average. Its competing phases and elements may have used any of our builds. Put on one zero, their energies agreed within 0.13 meV per atom in nine of ten, but about one magnetic run in fifty ended in another state."}, "notes": ["A learned potential took the relaxation's first steps, and DFT finished it. No distortion of lower symmetry was looked for, except any that an order of spins or orbitals brings, so the crystal may be unstable against one.", "The hull is built from a list of measured and predicted phases of these elements, in the same method. Most of those were relaxed by a learned potential and then loosely by DFT, which in a few left the potential's cell as it was.", "In our tests the cohesive energies of 22 transition metals missed by 0.4 eV per atom on average, and a compound carries its elements' errors in proportion.", "The states at the Fermi level are averaged over about 0.1 eV.", "A label such as Sr1 counts that element's sites, in the structure's order.", "The formation energy is relative to fcc Sr (ferromagnetic in r²SCAN, unlike the real metal; the moments lower that metal by about 8 meV per Sr atom), fcc Ca and fcc Ag.", "Our list of phases has no other structure of this formula, so none was compared."], "caution": "Some of these results are doubtful; see the notes after them.", "values": {"formation_energy_eV_per_atom": -0.009, "energy_above_hull_meV_per_atom": 54, "cohesive_energy_eV_per_atom": 1.95, "band_gap_eV": 0.0, "states_at_fermi_level_per_eV_per_atom": 0.72, "unenhanced_sommerfeld_coefficient_mJ_per_K2_per_mol_of_atoms": 1.69, "density_g_per_cm3": 2.72, "volume_Å3_per_atom": 49.38, "magnetic_order": "ferromagnetic", "kind_of_order_is_decided_in_this_method": false, "net_moment_μB_per_formula_unit": 0.99, "dimensions_of_bonding": 3, "is_polar": false, "nearest_neighbours_Å": {"Sr–Ag": 3.16, "Sr–Ca": 4.05}, "neighbours": {"Sr1": "2 Ag at 3.88 Å, 8 Sr at 3.98 to 4.30 Å and 2 Ca at 4.32 Å", "Sr2": "4 Ca (2 at 4.05 and 2 at 4.13 Å) and 8 Sr (4 at 4.19, 2 at 4.22 and 2 at 4.30 Å) [anticuboctahedron]", "Sr3": "1 Ag at 3.16 Å, 7 Sr at 4.07 to 4.22 Å and 3 Ca (2 at 4.14 and 1 at 4.30 Å)", "Ca": "12 Sr at 4.05 to 4.32 Å [anticuboctahedron]", "Ag": "8 Sr (4 at 3.16 and 4 at 3.88 Å) [distorted cube]"}, "energy_above_that_mixture_meV_per_atom": 54}, "structure": {"cell": {"a": 6.66, "b": 8.255, "c": 19.759}, "sites": [["Sr", "4g", 0, 0.2413, 0], ["Sr", "4i", 0, 0, 0.1931], ["Sr", "8l", 0, 0.2466, 0.3803], ["Ca", "4j", 0.5, 0, 0.31], ["Ag", "2b", 0, 0.5, 0.5]], "relaxed_in": "r²SCAN", "before_relaxation": {"source": "a calculated one from the Alexandria database", "space_group": "C2/m", "cell": {"a": 21.112, "b": 6.657, "c": 8.257, "beta": 112.41}, "sites": [["Sr", "4i", 0.1194, 0, 0.3791], ["Sr", "4i", 0.1247, 0, 0.8761], ["Sr", "4i", 0.3094, 0, 0.8058], ["Sr", "4i", 0.4984, 0, 0.2418], ["Ca", "4i", 0.3109, 0, 0.3118], ["Ag", "2a", 0, 0, 0]]}}, "notes_on_the_results": {"notes": ["The crystal's relaxation began in space group C2/m with 11 atoms in the primitive cell, and ended within 0.03 Å of the higher symmetry of space group Immm.", "The magnetic order is undecided, since a rougher run with opposed spins, which are slight within the atomic spheres, ended near or below parallel spins and wasn't followed up. DFT often gives a metal weak moments that the real one lacks, so this one's may not be real."]}, "run_times": {"relaxation_and_ground_state": ["The learned potential PET-MAD, first guess at the structure, which DFT may not use (11 atoms): 12 s on 4 vCPUs (Intel Xeon).", "r²SCAN single point, 2 runs (11 atoms): 17 s (72 k-points, light settings) and 63 s (24 k-points, spin-polarised) on 4 vCPUs (AMD EPYC).", "r²SCAN single point, 8 runs (spin-polarised, light settings): from 22 s (11 atoms, 72 k-points) to 3.0 min (22 atoms, 36 k-points) on 16 vCPUs (AMD EPYC), summing to 8.3 min.", "r²SCAN relaxation, 4 runs (11 atoms): from 20 s (200 k-points, 3 steps) to 79 s (200 k-points, spin-polarised, 3 steps) on 16 vCPUs (AMD EPYC), summing to 3.3 min.", "r²SCAN single point with band energies (11 atoms, 200 k-points, bands at 112 k-points, spin-polarised): 85 s on 16 vCPUs (AMD EPYC).", "Together these used 3.6 vCPU-hours."]}}